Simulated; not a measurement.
{"formula": "Mg2Mn3AlS8", "space_group": "C2/m", "property": "magnetic moments under pressure", "method": {"name": "r²SCAN, from cells of slightly less and more volume with the shape and atoms relaxed, at 0 K", "program": "dft", "known_error": "In our tests of r²SCAN on three strongly magnetic metals, the net moment's fall with pressure was within 12% of the measured one in two of them, but three times too small in YFe₂, and in 29 crystals whose d ln m/d ln V was 1 or more, another meta-GGA found no magnetic order in half, and typically differed by a factor of two in the rest."}, "notes": ["The remaining notes are on the crystal's structure and ground state.", "Without a U, r²SCAN can turn an insulating sulfide or selenide with moments into a metal, as r²SCAN did GaV₄S₈ in our tests, though most such metals had no gap in HSE06 either.", "r²SCAN can give a metal moments that are too large, or that the real one lacks, and can choose the wrong order."], "caution": "Some of these results are doubtful; see the notes after them.", "structure": {"cell": {"a": 12.25, "b": 7.412, "c": 7.412, "beta": 126.94}, "sites": [["Mg", "4i", 0.3761, 0, 0.1254], ["Mn", "2a", 0, 0, 0], ["Mn", "4f", 0.25, 0.25, 0.5], ["Al", "2c", 0, 0, 0.5], ["S", "4i", 0.2393, 0, 0.2616], ["S", "4i", 0.2436, 0, 0.7175], ["S", "8j", 0.0085, 0.2229, 0.2663]], "relaxed_in": "r²SCAN", "starting_structure": "a calculated one from the Materials Project"}, "values": {"log_moment_slope_with_log_volume": 0.39, "hydrostatic_bulk_modulus_GPa": 76.5}, "ground_state": {"method": "r²SCAN", "program": "dft", "energy_above_hull_meV_per_atom": 53, "magnetic_order": "ferrimagnetic", "kind_of_order_is_decided_in_this_method": false}, "notes_on_the_results": {"notes": ["With 2% less and more volume (steps of 0.02 in ln V), and the shape and atoms relaxed, in the same magnetic order, the pressure changes by +1.59 and −1.47 GPa, which is a bulk modulus of 76.5 GPa. Each 1% of volume changes a by 0.38%, b by 0.28% and c by 0.30%, and the angles too.", "The integral of the spin density's size, which is 0.93 μB per atom, changes by −0.78% when squeezed and by +0.79% when stretched, so d ln m/d ln V is 0.39. The net moment changes by +0.010 and −0.009 μB per formula unit.", "Its elastic constants didn't settle whether the structure is mechanically stable, and these results are for it with its symmetry kept.", "The remaining notes are on the crystal's structure and ground state.", "The crystal's relaxation began in space group R-3m with 14 atoms in the primitive cell, and didn't keep that symmetry.", "The magnetic order is undecided, since the lowest states are too close to rank with confidence.", "Against the structure on which the magnetic orders were first compared, the lowest one's relaxation strains the crystal by up to 4.7% and shifts atoms by up to 0.09 Å."]}, "run_times": {"this_property": ["r²SCAN relaxation in a fixed cell, 9 runs (14 atoms, 7×7×7 k-mesh, spin-polarised): from 19 s (2 steps) to 74 s (5 steps) on 16 vCPUs (AMD EPYC), summing to 6.2 min."]}}